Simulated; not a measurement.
{"material": "amorphous SiO₂/largely crystalline HfO₂ with an oxide layer of 75% Lu and 25% Ho", "family": "dipole layers between amorphous silica and largely crystalline hafnia", "design": {"dopant": "Ho", "codopant": "Lu", "share": 75}, "added_cations_1e14_per_cm2": {"Ho": 1.81, "Lu": 5.44}, "method": "Learned potentials made this structure. NEP89 quenched the two films, and PET-MAD relaxed them, and then, with every mass set to 25 u, melted the middle of the stack at 5000 K, held it at 3200 K for 4.5 ps, cooled it to 1400 K in 9 ps and then to 100 K, and relaxed it. r²SCAN in our DFT code at 500 eV (PAW, Γ point, dipole correction) then relaxed it for up to 12 steps, towards 0.12 eV/Å. Atoms tagged 0 stayed where the potentials put them, and those tagged 2 moved as one body. The undoped stacks' and crystalline oxides' values were calculated beforehand in our DFT code, with the same PAW files. A threshold shift is the vacuum step of a blank, which is the same stack with a layer of HfO₂, less this stack's. The learned potential is poor for open 4f shells, so it melted Y in place of Ho, and only the DFT relaxation tells the two apart. There Ho is trivalent, with its 4f electrons held in the core, so their levels are left out of the gap.", "check_against_measurements": "This method missed its check: for six elements, differences between mean shifts were 0.32 V off, where 0.25 was allowed and predicting no change gives 0.44. That supports a large change's direction, and not its size. The other quantities are unchecked. No measured shift was compared for Ho. No measured shift was compared for Lu.", "limits": "There is no silicon channel, gate metal or fixed charge, and the layer was put at the interface by hand. The potentials have no explicit long-range electrostatics. PET-MAD's energies favour large dipoles more than r²SCAN's do, so it probably exaggerates differences between layers. The slab's free faces can set its gap. The melt's height is fixed by an assumed volume for each oxide, which the added thickness mostly repeats.", "note": "This is one small glass. Its step scatters from glass to glass by 0.6 to 1.2 V, depending on the layer, so only the mean of many is a prediction. A state's shares are as our DFT code divides it among the atoms, and another division would give other shares.", "caution": "Some of these results are doubtful; see the notes after them.", "zero_of_the_shifts": "The blank only adds HfO₂ to HfO₂, which should shift nothing, yet its vacuum step lies 0.26 ± 0.05 V from that of the stack with no layer, for an unknown cause. So the zero of these shifts is unsure by about that much, and those from the blank were mostly more negative than the measured ones. This layer's mean shift is negative from the blank and positive from the stack with no layer, so the calculation doesn't show which way it moves a threshold.", "threshold_shift_of_all_cells_V": {"mean": -0.136, "standard_error": 0.077, "cells": 128, "mean_from_the_stack_with_no_layer": 0.129}, "r2SCAN": {"vacuum_step_hafnia_less_silica_eV": -2.765, "slab_gap_eV": 3.7, "highest_filled_state_shares": {"O": 0.91, "Si": 0.03, "Hf": 0.0, "Ho": 0.0, "Lu": 0.07}, "lowest_empty_state_shares": {"O": 0.4, "Si": 0.0, "Hf": 0.6, "Ho": 0.0, "Lu": 0.0}, "threshold_shift_V": 1.221, "largest_force_left_eV_per_angstrom": 0.177, "dopants": {"Ho": {"effective_coordination_number": 5.56, "oxygen_bond_angstrom": 2.258, "share_of_its_oxygens_on_Si": 0.18, "share_of_its_oxygens_on_Hf": 0.91}, "Lu": {"effective_coordination_number": 5.24, "oxygen_bond_angstrom": 2.202, "share_of_its_oxygens_on_Si": 0.62, "share_of_its_oxygens_on_Hf": 0.42}}, "Si_O_Si_bridges": 39, "oxygens_on_one_Si": 18, "O_O_bonds": 0}, "structure_from_the_learned_potentials": {"cell_angstrom": [10.5, 10.5, 29.0], "elements": "O Si Si Si O O O Si O O O O O O O Si O O Si Si O O Si O O Si O O Si O Si O Si O Si O O O Si O O O O O Si Si O O O Si O O O O Si O O Si O O O O O Si O Si O Si Si Si O O O O O Hf O Hf O O Hf Hf Hf Hf Hf O O O Hf O O O O Hf O Hf O O O O O O O O O O O O O Hf O Hf Hf O Hf Hf O O O O Hf Hf O O O Hf O O Hf O Hf Hf Hf O O O Hf O O O O Hf O O O O O O Ho Ho O Lu O O Lu O O Lu O Lu O Lu Lu O", "tags": "11101010011010101100010010001110100001111110111101101010100001010011101011112111111121212122222122121222122212212221111121112221112222112212212111111111111111111111", "positions_angstrom": [[0.265, 5.82, 10.605], [6.086, 8.317, 10.228], [3.019, 7.913, 10.697], [6.634, 8.382, 7.503], [2.536, 9.283, 11.348], [3.826, 2.789, 8.818], [3.576, 0.973, 10.77], [9.465, 2.589, 8.271], [0.504, 2.255, 7.807], [8.383, 4.893, 10.64], [1.916, 7.477, 9.627], [0.215, 10.23, 7.764], [7.003, 7.005, 10.266], [9.564, 5.928, 6.083], [4.499, 7.928, 10.05], [0.152, 10.073, 6.129], [9.99, 3.832, 15.065], [5.836, 5.074, 11.458], [8.408, 1.641, 5.834], [4.251, 2.934, 7.278], [5.741, 6.997, 7.505], [10.19, 3.545, 11.965], [5.97, 5.375, 7.426], [7.142, 5.053, 6.362], [10.211, 8.384, 10.966], [5.689, 0.572, 6.096], [8.088, 7.968, 6.96], [10.138, 7.206, 8.394], [2.178, 0.349, 11.225], [3.022, 6.893, 12.038], [6.886, 5.39, 10.321], [8.391, 1.663, 7.469], [2.975, 7.187, 13.694], [6.766, 9.087, 8.945], [2.854, 0.858, 6.142], [1.548, 0.157, 5.47], [4.211, 0.313, 5.426], [1.171, 0.739, 9.988], [0.289, 7.308, 9.901], [3.803, 1.266, 14.142], [3.178, 3.534, 11.226], [7.753, 2.836, 12.06], [1.913, 6.205, 14.42], [4.683, 4.481, 6.979], [9.15, 2.358, 11.418], [6.486, 9.677, 13.073], [7.86, 8.992, 13.564], [5.59, 2.358, 10.836], [3.076, 2.492, 6.217], [4.404, 2.686, 14.564], [1.094, 5.121, 16.659], [6.43, 4.784, 8.862], [9.539, 1.039, 12.229], [9.149, 4.119, 7.874], [9.684, 5.128, 11.572], [2.651, 0.53, 7.752], [10.334, 8.256, 17.764], [9.586, 7.378, 6.86], [9.504, 0.503, 5.435], [8.792, 3.213, 5.435], [6.974, 1.133, 5.245], [6.454, 0.783, 12.952], [6.045, 9.573, 6.59], [4.018, 2.476, 10.385], [5.433, 1.809, 7.133], [8.686, 4.574, 6.38], [9.215, 2.264, 9.825], [6.3, 2.236, 12.271], [0.398, 3.681, 16.37], [1.196, 0.878, 8.386], [5.502, 3.129, 13.401], [10.424, 8.464, 5.963], [8.6, 3.011, 20.032], [1.662, 5.128, 19.938], [1.423, 2.587, 19.913], [5.056, 6.617, 18.43], [10.295, 1.33, 21.939], [3.326, 3.913, 19.587], [5.042, 7.978, 20.086], [5.26, 6.157, 16.493], [3.697, 10.124, 15.119], [10.468, 4.076, 19.719], [10.307, 9.393, 19.565], [5.246, 1.558, 17.8], [6.795, 5.109, 23.328], [7.09, 5.716, 18.754], [5.047, 9.061, 23.692], [5.086, 2.674, 20.032], [5.047, 7.693, 22.222], [3.34, 7.875, 18.105], [3.291, 3.859, 21.742], [6.795, 6.577, 21.933], [10.299, 3.858, 21.745], [10.295, 5.108, 23.331], [3.293, 1.33, 21.937], [8.556, 1.577, 18.433], [5.042, 3.812, 23.693], [1.548, 9.058, 23.694], [7.069, 0.45, 17.885], [10.294, 6.578, 21.938], [3.306, 2.371, 18.162], [1.547, 3.811, 23.705], [1.544, 1.0, 23.755], [8.545, 1.004, 23.753], [6.134, 9.168, 11.581], [8.542, 6.256, 23.752], [6.802, 3.856, 21.745], [5.046, 1.002, 23.747], [4.943, 5.175, 19.899], [5.046, 2.443, 22.221], [6.803, 9.106, 21.739], [1.55, 1.452, 17.934], [1.545, 7.692, 22.219], [1.544, 6.254, 23.752], [8.546, 7.695, 22.22], [8.493, 6.97, 18.057], [2.011, 10.369, 16.442], [10.128, 0.4, 17.721], [3.277, 3.816, 14.254], [1.435, 8.008, 20.089], [10.295, 10.355, 23.325], [3.33, 9.208, 19.613], [1.675, 10.416, 19.273], [3.356, 5.263, 18.021], [3.297, 6.578, 21.938], [6.798, 10.358, 23.324], [10.297, 9.107, 21.738], [8.755, 0.239, 19.896], [6.647, 4.02, 19.688], [8.653, 8.067, 19.885], [1.544, 2.445, 22.228], [8.547, 2.447, 22.226], [3.294, 10.354, 23.324], [8.55, 3.812, 23.703], [9.897, 5.684, 18.733], [8.457, 6.713, 16.057], [3.294, 5.107, 23.329], [6.799, 1.329, 21.934], [6.907, 2.892, 18.063], [5.047, 6.255, 23.755], [8.549, 9.061, 23.695], [0.198, 9.629, 16.054], [3.294, 9.106, 21.737], [4.732, 0.065, 19.268], [6.672, 8.048, 17.721], [1.397, 2.439, 16.044], [4.396, 6.492, 14.135], [5.423, 9.221, 14.244], [6.737, 9.488, 19.502], [6.481, 7.54, 15.426], [4.795, 0.066, 16.62], [4.11, 4.871, 12.441], [10.064, 0.43, 14.772], [10.274, 3.041, 17.829], [3.419, 5.21, 15.837], [1.556, 0.735, 12.64], [4.891, 2.861, 16.081], [9.843, 9.438, 12.807], [2.72, 8.674, 14.161], [0.417, 2.066, 13.793], [9.427, 5.93, 12.919], [1.516, 6.589, 18.408], [10.208, 6.152, 14.78], [10.476, 8.291, 14.634]]}, "structure_after_r2SCAN": {"cell_angstrom": [10.5, 10.5, 29.0], "elements": "O Si Si Si O O O Si O O O O O O O Si O O Si Si O O Si O O Si O O Si O Si O Si O Si O O O Si O O O O O Si Si O O O Si O O O O Si O O Si O O O O O Si O Si O Si Si Si O O O O O Hf O Hf O O Hf Hf Hf Hf Hf O O O Hf O O O O Hf O Hf O O O O O O O O O O O O O Hf O Hf Hf O Hf Hf O O O O Hf Hf O O O Hf O O Hf O Hf Hf Hf O O O Hf O O O O Hf O O O O O O Ho Ho O Lu O O Lu O O Lu O Lu O Lu Lu O", "tags": "11101010011010101100010010001110100001111110111101101010100001010011101011112111111121212122222122121222122212212221111121112221112222112212212111111111111111111111", "positions_angstrom": [[0.437, 5.823, 10.526], [6.192, 8.206, 10.181], [3.166, 7.894, 10.516], [6.634, 8.382, 7.503], [2.918, 9.379, 11.037], [3.826, 2.789, 8.818], [3.488, 1.324, 11.073], [9.465, 2.589, 8.271], [0.504, 2.255, 7.807], [8.568, 4.844, 10.488], [2.03, 7.496, 9.466], [0.215, 10.23, 7.764], [7.233, 6.989, 10.148], [9.564, 5.928, 6.083], [4.657, 7.704, 9.941], [0.152, 10.073, 6.129], [10.21, 3.849, 14.948], [6.149, 5.155, 11.525], [8.408, 1.641, 5.834], [4.251, 2.934, 7.278], [5.741, 6.997, 7.505], [10.329, 3.534, 11.873], [5.97, 5.375, 7.426], [7.142, 5.053, 6.362], [10.44, 8.397, 10.904], [5.689, 0.572, 6.096], [8.088, 7.968, 6.96], [10.138, 7.206, 8.394], [2.248, 0.331, 11.192], [3.082, 6.968, 11.906], [7.066, 5.382, 10.254], [8.391, 1.663, 7.469], [3.032, 7.324, 13.512], [6.766, 9.087, 8.945], [2.854, 0.858, 6.142], [1.548, 0.157, 5.47], [4.211, 0.313, 5.426], [1.226, 0.734, 9.986], [0.428, 7.303, 9.814], [3.733, 1.391, 14.11], [3.4, 3.908, 11.158], [7.84, 2.883, 12.003], [2.0, 6.313, 14.251], [4.683, 4.481, 6.979], [9.232, 2.375, 11.389], [6.605, 9.667, 12.961], [7.99, 9.043, 13.494], [5.664, 2.43, 10.688], [3.076, 2.492, 6.217], [4.641, 2.654, 14.524], [1.269, 5.177, 16.546], [6.43, 4.784, 8.862], [9.598, 1.082, 12.248], [9.149, 4.119, 7.874], [9.839, 5.111, 11.451], [2.651, 0.53, 7.752], [10.58, 8.229, 17.668], [9.586, 7.378, 6.86], [9.504, 0.503, 5.435], [8.792, 3.213, 5.435], [6.974, 1.133, 5.245], [6.537, 0.749, 12.687], [6.045, 9.573, 6.59], [4.063, 2.672, 10.395], [5.433, 1.809, 7.133], [8.686, 4.574, 6.38], [9.247, 2.198, 9.81], [6.396, 2.236, 12.098], [0.63, 3.704, 16.249], [1.196, 0.878, 8.386], [5.591, 3.076, 13.249], [10.424, 8.464, 5.963], [8.862, 2.958, 19.912], [1.927, 5.057, 19.809], [1.693, 2.537, 19.75], [5.322, 6.566, 18.319], [10.564, 1.306, 21.805], [3.6, 3.846, 19.422], [5.312, 7.919, 19.958], [5.49, 6.276, 16.342], [3.839, 10.177, 14.994], [10.722, 4.02, 19.585], [10.582, 9.388, 19.441], [5.522, 1.363, 17.627], [7.064, 5.085, 23.193], [7.33, 5.641, 18.586], [5.316, 9.037, 23.558], [5.334, 2.639, 19.949], [5.316, 7.669, 22.087], [3.568, 7.812, 17.988], [3.56, 3.835, 21.607], [7.064, 6.553, 21.799], [10.568, 3.834, 21.61], [10.564, 5.084, 23.196], [3.562, 1.306, 21.802], [8.797, 1.514, 18.305], [5.311, 3.788, 23.558], [1.817, 9.034, 23.559], [7.362, 0.325, 17.709], [10.563, 6.554, 21.803], [3.617, 2.291, 17.992], [1.816, 3.787, 23.57], [1.813, 0.976, 23.62], [8.814, 0.98, 23.619], [6.159, 8.98, 11.578], [8.811, 6.232, 23.617], [7.071, 3.832, 21.61], [5.315, 0.978, 23.612], [5.206, 5.112, 19.756], [5.315, 2.419, 22.086], [7.072, 9.082, 21.604], [1.818, 1.432, 17.778], [1.814, 7.668, 22.084], [1.813, 6.23, 23.617], [8.815, 7.671, 22.085], [8.741, 6.929, 17.968], [2.165, 10.372, 16.306], [10.404, 0.367, 17.682], [3.72, 3.978, 14.493], [1.691, 7.99, 19.982], [10.564, 10.331, 23.19], [3.607, 9.172, 19.47], [1.974, 10.374, 19.126], [3.616, 5.212, 17.881], [3.566, 6.554, 21.803], [7.067, 10.334, 23.189], [10.566, 9.083, 21.603], [8.979, 0.203, 19.789], [6.903, 3.946, 19.548], [8.912, 8.038, 19.778], [1.814, 2.421, 22.094], [8.816, 2.423, 22.092], [3.563, 10.33, 23.189], [8.819, 3.788, 23.568], [10.129, 5.664, 18.69], [8.649, 6.793, 15.964], [3.563, 5.083, 23.194], [7.068, 1.305, 21.799], [7.144, 2.782, 17.97], [5.316, 6.231, 23.62], [8.818, 9.037, 23.56], [0.366, 9.603, 15.954], [3.564, 9.082, 21.602], [5.05, 0.004, 19.237], [6.938, 8.036, 17.676], [1.642, 2.476, 15.933], [4.466, 6.717, 14.022], [5.573, 9.327, 14.189], [7.017, 9.437, 19.407], [6.715, 7.757, 15.441], [4.872, -0.22, 16.63], [4.431, 5.0, 12.514], [10.154, 0.492, 14.84], [10.494, 3.043, 17.687], [3.521, 5.568, 15.737], [1.487, 0.397, 12.609], [5.452, 2.385, 15.859], [10.02, 9.454, 12.687], [2.796, 8.812, 14.0], [0.528, 2.003, 13.731], [9.537, 5.914, 12.792], [1.738, 6.556, 18.344], [10.323, 6.168, 14.641], [10.605, 8.32, 14.501]]}, "notes_on_the_results": {"known_limit": "Where our DFT code holds a lanthanide's 4f shell in the core, it uses pslibrary's PAW files with an added f projector. That projector was set by agreement with VASP, so a repeat in VASP isn't wholly independent. "}, "run_times": ["melt and quench of 2 cells with the learned potential PET-MAD, 64 runs (164 atoms): 2,231 to 6,120 s each on 4 vCPUs (AMD EPYC, Intel Xeon).", "r²SCAN relaxation in our DFT code, 128 runs (164 atoms): 119 to 1,340 s each on 16 vCPUs (AMD EPYC, Intel Xeon).", "HSE06 single point in our DFT code, 4 runs (164 atoms): 562 to 1,025 s each on 16 vCPUs (AMD EPYC, Intel Xeon)."]}